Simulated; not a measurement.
{"material": "HfGa₃ on SiGe(110)", "family": "metallic compounds on silicon and germanium", "design": {"semiconductor": "SiGe", "face": "(110)", "contact": "HfGa3"}, "name": "HfGa₃ on SiGe(110)", "semiconductor": "SiGe", "semiconductor_face": "(110)", "contact": "HfGa3", "contact_structure": "relaxed from COD 1522705", "contact_space_group": "I4/mmm", "spin": "none, so any magnetic order is left out", "terminating_element": null, "segregated_element": null, "method": "Periodic cells of alternating semiconductor and contact, each with two interfaces and its own orientation of the contact, which takes the strain. The learned potential PET-MAD chose each cell's endings and arrangement. Our DFT code then relaxed all but the semiconductor's middle in r²SCAN (PAW, 480 eV). A barrier joins r²SCAN's Fermi level to the bulk's HSE06 band edges through the electrostatic potential in that middle, with spin–orbit coupling in the valence edge. It and the interface energy are means of the cell's two interfaces. The interface energy is against the bulk semiconductor and the strained contact, whose strain energy is the learned potential's, at the chemical potentials given, which are in the middle of any range that is left free, and against the pure element for any added atoms. That with no reservoir has each cell at the potentials that favour it least, of those that the two crystals allow. A relaxation has settled once its forces are under 0.12 eV/Å and the next step promises under 0.03 eV, or once they are under 0.35 eV/Å and two steps have gained under 0.03 eV.", "check_against_measurements": {"summary": "This method failed its comparison with measurements on such contacts. Against published barriers of 12 compound contacts on Si and Ge, half of them sputtered nitrides and most with one reading, it was 0.30 eV off (root mean square). The difference between two contacts was 0.36 eV off, which is worse than the 0.26 eV of predicting none, and had the right sign in only 7 of 18 pairs that differ by 0.2 eV or more. Three of the nitrides, including the worst miss, had an amorphous layer at the interface, which the calculation lacks, but it fails without them too. SiGe and interface energies are unchecked. So these values are this method's, and aren't known to be a real contact's.", "properties": {}}, "notes": ["every interface is clean and at 0 K; the search lets the outer 3 to 4 Å of each crystal mix, which for a reactive metal can take up most or all of the contact, as that may be only 11 Å thick", "the search is short and can miss the lowest arrangement, and the barriers have no image lowering or band bending", "the k-mesh is shifted to leave out the zone's centre, so states at a band's very edge aren't sampled; a negative barrier means that the Fermi level lies in the band, and its size is rough", "VASP supplied the band edges' small steps from the k-mesh to the true extrema, and the spin–orbit shift", "SiGe is an ordered crystal, which stands for the alloy with equal parts"], "caution": "Some of these results are doubtful; see the notes after them.", "electron_barrier_eV": 0.67, "hole_barrier_eV": 0.37, "hse06_band_gap_eV": 1.03, "interface_energy_J_per_m2": 0.92, "interface_energy_with_no_reservoir_J_per_m2": 1.1, "values_are": "means over the cells", "cells_without_a_result": 0, "barrier_standard_error_eV": 0.07, "barrier_standard_error_is": "from the 0.14 eV by which such a contact's cells usually scatter", "chemical_potentials_against_the_elements_eV": {"Si": 0.01, "Ge": 0.01, "Hf": -0.84, "Ga": -0.27}, "cells": [{"contact_face": "(112)", "contact_strains_percent": [1.6, -0.8], "area_angstrom2": 87.0, "formula": "Ga54Ge52Hf18Si52", "electron_barrier_eV": 0.59, "hole_barrier_eV": 0.44, "interface_energy_J_per_m2": 0.92, "rough_electron_barriers_at_the_semiconductors_upper_and_lower_faces_from_the_field_in_its_middle_eV": [0.65, 0.54], "k_mesh": [6, 2, 1], "largest_force_eV_per_angstrom": 0.113, "relaxation_settled": true, "thickest_mixed_layer_angstrom": 2.5, "contact_atoms": 72, "contact_atoms_over_3.6_angstrom_from_the_semiconductors": 45, "structure_from_the_learned_potential": {"lattice_angstrom": [[0.0, 5.545, 0.0], [-15.682, 0.0, 0.0], [-4.738, -2.795, 39.824]], "species": ["Ga", "Ga", "Ga", "Ga", "Ga", "Ga", "Ga", "Ga", "Ga", "Hf", "Hf", "Hf", "Ga", "Ga", "Ga", "Ga", "Ga", "Hf", "Ga", "Hf", "Hf", "Ga", "Ga", "Ga", "Si", "Si", "Si", "Ge", "Ge", "Ge", "Ge", "Si", "Ge", "Ge", "Ge", "Si", "Si", "Si", "Si", "Ge", "Si", "Si", "Si", "Ge", "Si", "Ge", "Ge", "Ge", "Si", "Si", "Si", "Si", "Ge", "Ge", "Ge", "Ge", "Si", "Si", "Si", "Si", "Ge", "Ge", "Ge", "Ge", "Si", "Si", "Si", "Si", "Ge", "Ge", "Ge", "Ge", "Si", "Si", "Si", "Si", "Ge", "Ge", "Ge", "Ge", "Si", "Si", "Si", "Si", "Ge", "Ge", "Ge", "Ge", "Si", "Si", "Si", "Si", "Ge", "Ge", "Ge", "Ge", "Si", "Si", "Si", "Si", "Ge", "Ge", "Ge", "Ge", "Ge", "Si", "Ge", "Ge", "Ge", "Si", "Si", "Si", "Ge", "Si", "Si", "Si", "Si", "Ge", "Ge", "Ge", "Si", "Ge", "Si", "Ge", "Ge", "Si", "Si", "Ga", "Ga", "Ga", "Ga", "Hf", "Hf", "Hf", "Ga", "Ga", "Ga", "Ga", "Ga", "Ge", "Hf", "Hf", "Hf", "Ga", "Ga", "Ga", "Ga", "Ga", "Ga", "Ga", "Ga", "Ga", "Ga", "Ga", "Ga", "Ga", "Ga", "Ga", "Ga", "Ga", "Ga", "Hf", "Hf", "Hf", "Ga", "Ga", "Ga", "Ga", "Ga", "Ga", "Ga", "Ga", "Ga", "Hf", "Hf", "Hf"], "cartesian_positions_angstrom": [[-11.238, 4.806, -16.568], [-8.445, 3.367, -16.592], [-11.188, 2.019, -16.518], [-5.994, 4.846, -16.447], [-0.768, 2.019, -16.38], [-3.394, 3.493, -16.374], [-13.855, 3.352, -16.374], [-5.976, 2.025, -16.412], [-0.742, 4.818, -16.368], [-8.562, 0.605, -16.421], [-13.765, 0.584, -16.299], [-3.352, 0.717, -16.275], [-9.832, 4.66, -14.452], [-4.663, 2.11, -14.112], [-9.825, 1.881, -14.21], [-14.999, 1.998, -14.089], [-15.038, 4.806, -14.104], [-12.354, 3.303, -14.157], [-4.666, 4.881, -14.099], [-7.3, 3.314, -14.148], [-1.996, 3.584, -14.055], [-12.174, 0.535, -13.83], [-7.189, 0.54, -13.786], [-1.884, 0.818, -13.707], [-9.777, 2.844, -11.956], [-13.808, 2.638, -11.875], [-5.778, 2.721, -11.87], [-3.873, 4.192, -11.748], [-0.025, 4.108, -11.742], [-11.83, 4.25, -11.731], [-7.793, 4.295, -11.727], [-1.99, 2.613, -11.661], [-9.795, 1.432, -9.927], [-5.864, 1.392, -9.856], [-13.721, 1.36, -9.841], [-0.005, 5.527, -9.809], [-3.906, 5.55, -9.786], [-11.75, 5.571, -9.786], [-7.831, 5.591, -9.775], [-1.95, 1.349, -9.678], [-9.797, 2.761, -7.898], [-5.879, 2.77, -7.875], [-13.716, 2.761, -7.874], [-15.664, 4.158, -7.837], [-1.955, 2.8, -7.785], [-11.751, 4.148, -7.844], [-3.927, 4.162, -7.831], [-7.841, 4.156, -7.842], [-11.754, -0.002, -5.885], [-7.845, 0.001, -5.882], [-3.93, 0.007, -5.874], [0.014, 0.005, -5.878], [-13.709, 1.39, -5.892], [-9.798, 1.393, -5.904], [-5.887, 1.393, -5.895], [-1.956, 1.376, -5.862], [-9.802, 2.772, -3.921], [-5.881, 2.772, -3.921], [-1.96, 2.772, -3.921], [-13.722, 2.772, -3.921], [-11.762, 4.158, -3.921], [-7.841, 4.158, -3.921], [-3.921, 4.158, -3.921], [0.0, 4.158, -3.921], [-7.841, 0.0, -1.96], [-3.921, 0.0, -1.96], [0.0, 0.0, -1.96], [-11.762, 0.0, -1.96], [-9.802, 1.386, -1.96], [-5.881, 1.386, -1.96], [-1.96, 1.386, -1.96], [-13.722, 1.386, -1.96], [-5.881, 2.772, 0.0], [-1.96, 2.772, 0.0], [-13.722, 2.772, 0.0], [-9.802, 2.772, 0.0], [-7.841, 4.158, 0.0], [-3.921, 4.158, 0.0], [0.0, 4.158, 0.0], [-11.762, 4.158, 0.0], [-3.921, 0.0, 1.96], [0.0, 0.0, 1.96], [-11.762, 0.0, 1.96], [-7.841, 0.0, 1.96], [-5.881, 1.386, 1.96], [-1.96, 1.386, 1.96], [-13.722, 1.386, 1.96], [-9.802, 1.386, 1.96], [-1.96, 2.772, 3.921], [-13.722, 2.772, 3.921], [-9.802, 2.772, 3.921], [-5.881, 2.772, 3.921], [-3.921, 4.158, 3.921], [0.0, 4.158, 3.921], [-11.762, 4.158, 3.921], [-7.841, 4.158, 3.921], [-0.012, 0.007, 5.877], [-11.753, 0.004, 5.878], [-7.837, -0.01, 5.894], [-3.934, -0.009, 5.888], [-1.973, 1.384, 5.887], [-13.722, 1.377, 5.862], [-9.792, 1.386, 5.891], [-5.886, 1.389, 5.9], [-3.94, 4.131, 7.84], [-13.728, 2.802, 7.785], [-7.837, 4.146, 7.86], [-11.748, 4.158, 7.835], [-0.016, 4.16, 7.835], [-1.965, 2.764, 7.86], [-9.8, 2.764, 7.868], [-5.894, 2.732, 7.907], [-13.736, 1.346, 9.672], [-3.931, 5.568, 9.765], [-7.856, 5.557, 9.821], [-11.774, 5.56, 9.784], [-15.683, 5.525, 9.811], [-1.962, 1.362, 9.817], [-9.807, 1.392, 9.85], [-5.893, 1.408, 9.939], [-13.688, 2.603, 11.664], [-3.778, 4.27, 11.718], [-7.973, 4.309, 11.759], [-11.827, 4.188, 11.742], [-15.648, 4.091, 11.743], [-9.876, 2.781, 11.828], [-1.888, 2.647, 11.851], [-5.94, 2.886, 11.962], [-8.468, 0.528, 13.685], [-3.39, 0.566, 13.697], [-13.773, 0.794, 13.692], [-13.698, 3.561, 14.068], [-8.334, 3.288, 14.142], [-3.42, 3.316, 14.159], [-11.016, 4.884, 14.081], [-0.707, 1.981, 14.059], [-0.662, 4.817, 14.091], [-10.988, 2.071, 14.072], [-5.864, 1.771, 14.223], [-5.845, 4.739, 14.469], [-12.342, 0.705, 16.276], [-1.941, 0.568, 16.307], [-7.138, 0.562, 16.457], [-14.942, 4.799, 16.354], [-1.774, 3.338, 16.307], [-9.693, 2.008, 16.395], [-14.914, 2.018, 16.366], [-9.665, 4.807, 16.414], [-12.184, 3.479, 16.314], [-4.502, 1.974, 16.509], [-7.116, 3.318, 16.552], [-4.447, 4.744, 16.582], [-5.685, 0.582, 18.797], [-10.9, 0.627, 18.692], [-0.46, 0.609, 18.657], [-3.072, 2.003, 18.746], [-8.311, 1.979, 18.803], [-13.532, 2.006, 18.668], [-3.06, 4.756, 18.791], [-8.309, 4.765, 18.799], [-13.527, 4.768, 18.661], [-0.476, 3.384, 18.7], [-5.701, 3.352, 18.848], [-10.918, 3.394, 18.726], [-4.192, 3.374, 21.123], [-9.427, 3.399, 21.077], [-14.649, 3.366, 20.988], [-1.661, 4.783, 21.059], [-6.883, 4.779, 21.146], [-12.104, 4.758, 21.008], [-1.669, 1.98, 21.04], [-6.89, 1.99, 21.153], [-12.108, 2.001, 21.016], [-14.736, 0.591, 21.003], [-4.281, 0.607, 21.123], [-9.515, 0.622, 21.096]]}, "structure_relaxed_in_r2scan": {"lattice_angstrom": [[0.0, 5.545, 0.0], [-15.682, 0.0, 0.0], [-4.693, -2.788, 39.739]], "species": ["Ga", "Ga", "Ga", "Ga", "Ga", "Ga", "Ga", "Ga", "Ga", "Hf", "Hf", "Hf", "Ga", "Ga", "Ga", "Ga", "Ga", "Hf", "Ga", "Hf", "Hf", "Ga", "Ga", "Ga", "Si", "Si", "Si", "Ge", "Ge", "Ge", "Ge", "Si", "Ge", "Ge", "Ge", "Si", "Si", "Si", "Si", "Ge", "Si", "Si", "Si", "Ge", "Si", "Ge", "Ge", "Ge", "Si", "Si", "Si", "Si", "Ge", "Ge", "Ge", "Ge", "Si", "Si", "Si", "Si", "Ge", "Ge", "Ge", "Ge", "Si", "Si", "Si", "Si", "Ge", "Ge", "Ge", "Ge", "Si", "Si", "Si", "Si", "Ge", "Ge", "Ge", "Ge", "Si", "Si", "Si", "Si", "Ge", "Ge", "Ge", "Ge", "Si", "Si", "Si", "Si", "Ge", "Ge", "Ge", "Ge", "Si", "Si", "Si", "Si", "Ge", "Ge", "Ge", "Ge", "Ge", "Si", "Ge", "Ge", "Ge", "Si", "Si", "Si", "Ge", "Si", "Si", "Si", "Si", "Ge", "Ge", "Ge", "Si", "Ge", "Si", "Ge", "Ge", "Si", "Si", "Ga", "Ga", "Ga", "Ga", "Hf", "Hf", "Hf", "Ga", "Ga", "Ga", "Ga", "Ga", "Ge", "Hf", "Hf", "Hf", "Ga", "Ga", "Ga", "Ga", "Ga", "Ga", "Ga", "Ga", "Ga", "Ga", "Ga", "Ga", "Ga", "Ga", "Ga", "Ga", "Ga", "Ga", "Hf", "Hf", "Hf", "Ga", "Ga", "Ga", "Ga", "Ga", "Ga", "Ga", "Ga", "Ga", "Hf", "Hf", "Hf"], "cartesian_positions_angstrom": [[-11.248, 4.802, -16.534], [-8.534, 3.354, -16.556], [-11.194, 2.005, -16.48], [-6.034, 4.785, -16.454], [-0.788, 2.013, -16.362], [-3.352, 3.503, -16.394], [-13.828, 3.34, -16.37], [-6.01, 1.993, -16.395], [-0.762, 4.824, -16.339], [-8.562, 0.596, -16.386], [-13.747, 0.574, -16.257], [-3.353, 0.722, -16.245], [-9.825, 4.694, -14.422], [-4.65, 2.125, -14.144], [-9.834, 1.834, -14.204], [-14.966, 1.984, -14.092], [-15.01, 4.79, -14.112], [-12.326, 3.259, -14.117], [-4.672, 4.88, -14.119], [-7.295, 3.272, -14.14], [-2.002, 3.638, -14.022], [-12.181, 0.498, -13.75], [-7.109, 0.498, -13.809], [-1.848, 0.87, -13.699], [-9.778, 2.869, -11.957], [-13.813, 2.596, -11.846], [-5.781, 2.77, -11.826], [-3.862, 4.218, -11.756], [-0.001, 4.097, -11.736], [-11.88, 4.225, -11.7], [-7.794, 4.304, -11.737], [-1.985, 2.66, -11.634], [-9.809, 1.428, -9.937], [-5.867, 1.403, -9.85], [-13.733, 1.346, -9.818], [-0.018, 5.52, -9.802], [-3.904, 5.562, -9.787], [-11.761, 5.56, -9.762], [-7.833, 5.601, -9.775], [-1.951, 1.358, -9.68], [-9.801, 2.758, -7.898], [-5.882, 2.78, -7.871], [-13.723, 2.761, -7.867], [-15.674, 4.157, -7.832], [-1.961, 2.803, -7.788], [-11.754, 4.143, -7.833], [-3.929, 4.169, -7.836], [-7.851, 4.16, -7.851], [-11.758, -0.002, -5.881], [-7.843, -0.002, -5.885], [-3.931, 0.006, -5.877], [0.01, 0.004, -5.878], [-13.715, 1.393, -5.889], [-9.799, 1.389, -5.905], [-5.888, 1.397, -5.895], [-1.961, 1.379, -5.865], [-9.802, 2.772, -3.921], [-5.881, 2.772, -3.921], [-1.96, 2.772, -3.921], [-13.722, 2.772, -3.921], [-11.762, 4.158, -3.921], [-7.841, 4.158, -3.921], [-3.921, 4.158, -3.921], [0.0, 4.158, -3.921], [-7.841, 0.0, -1.96], [-3.921, 0.0, -1.96], [0.0, 0.0, -1.96], [-11.762, 0.0, -1.96], [-9.802, 1.386, -1.96], [-5.881, 1.386, -1.96], [-1.96, 1.386, -1.96], [-13.722, 1.386, -1.96], [-5.881, 2.772, 0.0], [-1.96, 2.772, 0.0], [-13.722, 2.772, 0.0], [-9.802, 2.772, 0.0], [-7.841, 4.158, 0.0], [-3.921, 4.158, 0.0], [0.0, 4.158, 0.0], [-11.762, 4.158, 0.0], [-3.921, 0.0, 1.96], [0.0, 0.0, 1.96], [-11.762, 0.0, 1.96], [-7.841, 0.0, 1.96], [-5.881, 1.386, 1.96], [-1.96, 1.386, 1.96], [-13.722, 1.386, 1.96], [-9.802, 1.386, 1.96], [-1.96, 2.772, 3.921], [-13.722, 2.772, 3.921], [-9.802, 2.772, 3.921], [-5.881, 2.772, 3.921], [-3.921, 4.158, 3.921], [0.0, 4.158, 3.921], [-11.762, 4.158, 3.921], [-7.841, 4.158, 3.921], [-0.006, 0.005, 5.878], [-11.752, 0.003, 5.881], [-7.838, -0.011, 5.894], [-3.927, -0.008, 5.884], [-1.966, 1.387, 5.888], [-13.719, 1.381, 5.867], [-9.794, 1.389, 5.891], [-5.885, 1.386, 5.9], [-3.93, 4.125, 7.83], [-13.72, 2.805, 7.794], [-7.835, 4.141, 7.859], [-11.749, 4.168, 7.846], [-0.008, 4.16, 7.835], [-1.953, 2.761, 7.861], [-9.804, 2.768, 7.866], [-5.886, 2.731, 7.902], [-13.731, 1.355, 9.685], [-3.918, 5.559, 9.741], [-7.852, 5.564, 9.798], [-11.773, 5.561, 9.805], [-15.671, 5.524, 9.809], [-1.956, 1.359, 9.819], [-9.803, 1.4, 9.851], [-5.88, 1.396, 9.934], [-13.701, 2.643, 11.649], [-3.772, 4.265, 11.691], [-7.961, 4.308, 11.74], [-11.828, 4.2, 11.775], [-15.671, 4.092, 11.747], [-9.867, 2.811, 11.804], [-1.885, 2.62, 11.853], [-5.941, 2.883, 11.946], [-8.543, 0.516, 13.669], [-3.329, 0.562, 13.619], [-13.81, 0.858, 13.688], [-13.688, 3.628, 14.04], [-8.348, 3.282, 14.142], [-3.436, 3.295, 14.103], [-10.998, 4.889, 14.133], [-0.711, 1.994, 14.104], [-0.677, 4.798, 14.118], [-10.995, 2.106, 14.156], [-5.853, 1.83, 14.262], [-5.85, 4.71, 14.446], [-12.359, 0.726, 16.261], [-1.962, 0.568, 16.279], [-7.151, 0.546, 16.398], [-14.94, 4.82, 16.353], [-1.861, 3.333, 16.34], [-9.679, 1.971, 16.413], [-14.912, 2.022, 16.373], [-9.658, 4.766, 16.468], [-12.276, 3.503, 16.373], [-4.493, 1.987, 16.5], [-7.142, 3.306, 16.573], [-4.458, 4.757, 16.579], [-5.686, 0.579, 18.742], [-10.946, 0.625, 18.675], [-0.519, 0.612, 18.633], [-3.064, 2.021, 18.73], [-8.289, 1.976, 18.78], [-13.513, 1.998, 18.668], [-3.049, 4.773, 18.771], [-8.289, 4.762, 18.79], [-13.512, 4.786, 18.659], [-0.456, 3.393, 18.674], [-5.663, 3.353, 18.832], [-10.889, 3.384, 18.72], [-4.16, 3.378, 21.104], [-9.436, 3.398, 21.075], [-14.654, 3.358, 20.972], [-1.644, 4.784, 21.03], [-6.885, 4.771, 21.089], [-12.105, 4.75, 20.983], [-1.649, 2.003, 20.998], [-6.881, 2.006, 21.09], [-12.106, 1.988, 20.978], [-14.745, 0.587, 20.941], [-4.273, 0.614, 21.08], [-9.515, 0.613, 21.048]]}}, {"contact_face": "(001)", "contact_strains_percent": [1.6, -4.2], "area_angstrom2": 87.0, "formula": "Ga59Ge53Hf24Si52", "electron_barrier_eV": 0.76, "hole_barrier_eV": 0.28, "interface_energy_J_per_m2": 0.84, "k_mesh": [4, 2, 1], "largest_force_eV_per_angstrom": 0.05, "relaxation_settled": true, "thickest_mixed_layer_angstrom": 0.1, "contact_atoms": 83, "contact_atoms_over_3.6_angstrom_from_the_semiconductors": 56, "structure_from_the_learned_potential": {"lattice_angstrom": [[7.841, 0.0, 0.0], [0.0, 11.089, 0.0], [1.939, 1.804, 41.779]], "species": ["Ga", "Ga", "Ga", "Ga", "Ga", "Ga", "Ga", "Ga", "Ga", "Ga", "Ga", "Ga", "Ga", "Ga", "Ga", "Ga", "Hf", "Hf", "Hf", "Hf", "Hf", "Hf", "Ga", "Si", "Si", "Ge", "Ge", "Si", "Ge", "Ge", "Si", "Ge", "Ge", "Si", "Si", "Ge", "Ge", "Ge", "Si", "Si", "Si", "Si", "Ge", "Ge", "Si", "Si", "Ge", "Ge", "Si", "Si", "Si", "Si", "Ge", "Ge", "Ge", "Ge", "Si", "Si", "Si", "Si", "Ge", "Ge", "Ge", "Ge", "Si", "Si", "Si", "Si", "Ge", "Ge", "Ge", "Ge", "Si", "Si", "Si", "Si", "Ge", "Ge", "Ge", "Ge", "Si", "Si", "Si", "Si", "Ge", "Ge", "Ge", "Ge", "Si", "Si", "Si", "Si", "Ge", "Ge", "Ge", "Ge", "Si", "Si", "Si", "Si", "Ge", "Ge", "Ge", "Ge", "Ge", "Ge", "Si", "Si", "Ge", "Ge", "Si", "Si", "Si", "Si", "Ge", "Ge", "Si", "Si", "Ge", "Ge", "Ge", "Ge", "Si", "Si", "Ge", "Ge", "Si", "Si", "Ga", "Ga", "Hf", "Hf", "Hf", "Hf", "Hf", "Hf", "Ga", "Ga", "Ga", "Ga", "Ga", "Ga", "Ga", "Ga", "Ga", "Ga", "Ga", "Ga", "Ga", "Ga", "Ga", "Ga", "Hf", "Hf", "Hf", "Hf", "Hf", "Hf", "Ga", "Ga", "Ga", "Ga", "Ga", "Ga", "Ga", "Ga", "Ga", "Ga", "Ga", "Ga", "Ga", "Ga", "Ga", "Ga", "Ga", "Ga", "Hf", "Hf", "Hf", "Hf", "Hf", "Hf", "Ga", "Ga", "Ga", "Ga", "Ga", "Ga"], "cartesian_positions_angstrom": [[1.974, 10.871, -16.45], [3.95, 8.965, -16.419], [7.836, 8.964, -16.418], [3.931, 1.564, -16.425], [0.016, 1.564, -16.423], [5.896, 10.87, -16.412], [7.85, 5.226, -16.38], [3.936, 5.226, -16.381], [1.974, 7.082, -16.384], [1.975, 3.313, -16.386], [5.892, 7.11, -16.337], [5.895, 3.281, -16.338], [1.977, 8.951, -14.477], [1.976, 5.244, -14.407], [5.898, 5.2, -14.402], [5.899, 9.049, -14.341], [3.852, 10.891, -14.255], [0.1, 10.891, -14.252], [0.075, 3.296, -14.081], [3.875, 3.298, -14.081], [7.835, 7.088, -13.879], [3.96, 7.089, -13.88], [5.897, 1.482, -13.764], [1.976, 1.518, -13.558], [5.893, 3.145, -11.917], [3.942, 9.499, -11.904], [7.836, 9.498, -11.903], [1.968, 7.949, -11.851], [7.793, 4.794, -11.838], [3.993, 4.795, -11.837], [5.889, 7.912, -11.807], [1.974, 3.138, -11.743], [5.888, 1.441, -10.038], [7.825, 11.039, -9.985], [3.95, 11.038, -9.985], [1.968, 1.351, -9.922], [1.969, 6.945, -9.686], [5.89, 6.942, -9.638], [7.848, 5.6, -9.625], [3.93, 5.6, -9.625], [5.885, 2.681, -7.92], [1.964, 2.675, -7.878], [3.932, 9.789, -7.888], [0.001, 9.789, -7.888], [1.965, 8.404, -7.823], [5.886, 8.405, -7.792], [7.848, 4.063, -7.814], [3.925, 4.063, -7.814], [0.001, 0.01, -5.882], [0.004, 5.533, -5.893], [3.925, 0.01, -5.882], [3.921, 5.532, -5.893], [5.885, 6.938, -5.883], [5.885, 1.383, -5.89], [1.964, 6.947, -5.896], [1.964, 1.374, -5.868], [1.96, 2.772, -3.921], [1.96, 8.317, -3.921], [5.881, 2.772, -3.921], [5.881, 8.317, -3.921], [0.0, 9.703, -3.921], [0.0, 4.158, -3.921], [3.921, 9.703, -3.921], [3.921, 4.158, -3.921], [3.921, 5.545, -1.96], [3.921, 0.0, -1.96], [0.0, 5.545, -1.96], [0.0, 0.0, -1.96], [1.96, 1.386, -1.96], [1.96, 6.931, -1.96], [5.881, 1.386, -1.96], [5.881, 6.931, -1.96], [5.881, 8.317, 0.0], [5.881, 2.772, 0.0], [1.96, 8.317, 0.0], [1.96, 2.772, 0.0], [3.921, 4.158, 0.0], [3.921, 9.703, 0.0], [0.0, 4.158, 0.0], [0.0, 9.703, 0.0], [0.0, 0.0, 1.96], [0.0, 5.545, 1.96], [3.921, 0.0, 1.96], [3.921, 5.545, 1.96], [5.881, 6.931, 1.96], [5.881, 1.386, 1.96], [1.96, 6.931, 1.96], [1.96, 1.386, 1.96], [1.96, 2.772, 3.921], [1.96, 8.317, 3.921], [5.881, 2.772, 3.921], [5.881, 8.317, 3.921], [0.0, 9.703, 3.921], [0.0, 4.158, 3.921], [3.921, 9.703, 3.921], [3.921, 4.158, 3.921], [3.918, 5.533, 5.89], [3.916, 0.007, 5.885], [-0.003, 5.533, 5.89], [-0.005, 0.007, 5.885], [1.957, 1.374, 5.882], [1.959, 6.945, 5.89], [5.878, 1.374, 5.882], [5.88, 6.945, 5.89], [3.916, 4.042, 7.793], [-0.005, 4.042, 7.793], [5.875, 8.413, 7.805], [1.954, 8.413, 7.805], [-0.005, 9.799, 7.901], [3.916, 9.799, 7.901], [5.875, 2.66, 7.912], [1.955, 2.66, 7.912], [3.912, 5.584, 9.586], [-0.009, 5.584, 9.586], [1.952, 6.922, 9.634], [5.873, 6.922, 9.634], [-0.008, 11.051, 10.007], [3.913, 11.051, 10.007], [5.874, 1.422, 10.034], [1.953, 1.422, 10.034], [3.914, 4.764, 11.782], [-0.007, 4.764, 11.782], [1.954, 7.889, 11.8], [5.875, 7.889, 11.8], [3.916, 9.442, 11.872], [-0.004, 9.442, 11.871], [1.953, 3.146, 11.875], [5.874, 3.146, 11.875], [1.954, 1.452, 13.71], [5.874, 1.453, 13.71], [3.914, 7.062, 13.855], [-0.007, 7.062, 13.856], [3.913, 3.319, 14.031], [-0.008, 3.319, 14.031], [-0.006, 10.798, 14.233], [3.914, 10.798, 14.233], [1.954, 5.209, 14.37], [5.874, 5.209, 14.37], [1.954, 8.943, 14.425], [5.875, 8.942, 14.426], [1.951, 3.247, 16.288], [5.871, 3.247, 16.288], [3.913, 1.514, 16.356], [-0.007, 1.514, 16.356], [1.947, 7.045, 16.34], [5.868, 7.044, 16.341], [-0.008, 5.183, 16.339], [3.912, 5.183, 16.339], [1.95, 10.823, 16.398], [5.871, 10.824, 16.398], [3.912, 8.91, 16.398], [-0.008, 8.911, 16.398], [5.874, 1.523, 18.624], [5.874, 8.895, 18.606], [5.874, 5.206, 18.562], [1.953, 1.523, 18.624], [1.953, 8.895, 18.606], [1.954, 5.206, 18.562], [-0.006, 10.754, 18.633], [-0.006, 7.052, 18.674], [-0.005, 3.362, 18.612], [3.915, 10.755, 18.627], [3.915, 7.052, 18.678], [3.915, 3.362, 18.614], [7.828, 1.517, 20.858], [7.826, 8.904, 20.869], [7.827, 5.212, 20.856], [3.906, 1.515, 20.859], [3.905, 8.908, 20.867], [3.906, 5.211, 20.854], [5.868, 10.755, 20.886], [5.868, 7.054, 20.88], [5.87, 3.373, 20.867], [1.947, 10.755, 20.886], [1.945, 7.054, 20.88], [1.948, 3.373, 20.868], [3.914, 3.372, 23.1], [3.914, 10.746, 23.148], [3.915, 7.062, 23.161], [-0.006, 3.373, 23.112], [-0.006, 10.746, 23.148], [-0.006, 7.056, 23.182], [5.878, 1.516, 23.12], [5.878, 8.904, 23.082], [5.875, 5.215, 23.117], [1.953, 1.516, 23.122], [1.953, 8.903, 23.083], [1.957, 5.215, 23.119]]}, "structure_relaxed_in_r2scan": {"lattice_angstrom": [[7.841, 0.0, 0.0], [0.0, 11.089, 0.0], [1.955, 1.811, 41.837]], "species": ["Ga", "Ga", "Ga", "Ga", "Ga", "Ga", "Ga", "Ga", "Ga", "Ga", "Ga", "Ga", "Ga", "Ga", "Ga", "Ga", "Hf", "Hf", "Hf", "Hf", "Hf", "Hf", "Ga", "Si", "Si", "Ge", "Ge", "Si", "Ge", "Ge", "Si", "Ge", "Ge", "Si", "Si", "Ge", "Ge", "Ge", "Si", "Si", "Si", "Si", "Ge", "Ge", "Si", "Si", "Ge", "Ge", "Si", "Si", "Si", "Si", "Ge", "Ge", "Ge", "Ge", "Si", "Si", "Si", "Si", "Ge", "Ge", "Ge", "Ge", "Si", "Si", "Si", "Si", "Ge", "Ge", "Ge", "Ge", "Si", "Si", "Si", "Si", "Ge", "Ge", "Ge", "Ge", "Si", "Si", "Si", "Si", "Ge", "Ge", "Ge", "Ge", "Si", "Si", "Si", "Si", "Ge", "Ge", "Ge", "Ge", "Si", "Si", "Si", "Si", "Ge", "Ge", "Ge", "Ge", "Ge", "Ge", "Si", "Si", "Ge", "Ge", "Si", "Si", "Si", "Si", "Ge", "Ge", "Si", "Si", "Ge", "Ge", "Ge", "Ge", "Si", "Si", "Ge", "Ge", "Si", "Si", "Ga", "Ga", "Hf", "Hf", "Hf", "Hf", "Hf", "Hf", "Ga", "Ga", "Ga", "Ga", "Ga", "Ga", "Ga", "Ga", "Ga", "Ga", "Ga", "Ga", "Ga", "Ga", "Ga", "Ga", "Hf", "Hf", "Hf", "Hf", "Hf", "Hf", "Ga", "Ga", "Ga", "Ga", "Ga", "Ga", "Ga", "Ga", "Ga", "Ga", "Ga", "Ga", "Ga", "Ga", "Ga", "Ga", "Ga", "Ga", "Hf", "Hf", "Hf", "Hf", "Hf", "Hf", "Ga", "Ga", "Ga", "Ga", "Ga", "Ga"], "cartesian_positions_angstrom": [[1.962, 10.872, -16.426], [3.935, 8.952, -16.389], [7.83, 8.952, -16.389], [3.929, 1.567, -16.427], [-0.004, 1.567, -16.427], [5.883, 10.873, -16.417], [7.849, 5.205, -16.34], [3.917, 5.205, -16.34], [1.962, 7.072, -16.326], [1.962, 3.311, -16.347], [5.883, 7.096, -16.315], [5.883, 3.288, -16.316], [1.962, 8.984, -14.405], [1.962, 5.231, -14.289], [5.883, 5.202, -14.353], [5.883, 9.082, -14.328], [3.851, 10.926, -14.233], [0.074, 10.926, -14.233], [0.032, 3.262, -14.068], [3.892, 3.262, -14.068], [7.815, 7.106, -13.821], [3.952, 7.106, -13.821], [5.883, 1.438, -13.55], [1.962, 1.514, -13.603], [5.882, 3.242, -11.862], [3.922, 9.512, -11.91], [7.837, 9.512, -11.911], [1.959, 7.941, -11.789], [7.795, 4.892, -11.86], [3.969, 4.893, -11.86], [5.88, 7.931, -11.77], [1.962, 3.211, -11.783], [5.882, 1.476, -10.048], [7.819, 11.068, -9.981], [3.944, 11.068, -9.982], [1.961, 1.394, -9.986], [1.961, 6.934, -9.641], [5.882, 6.931, -9.62], [7.844, 5.59, -9.598], [3.92, 5.59, -9.598], [5.881, 2.674, -7.903], [1.961, 2.671, -7.89], [3.926, 9.803, -7.886], [-0.004, 9.803, -7.885], [1.961, 8.42, -7.809], [5.881, 8.415, -7.792], [7.841, 4.051, -7.809], [3.922, 4.052, -7.808], [-0.001, 0.013, -5.873], [0.002, 5.532, -5.895], [3.922, 0.013, -5.874], [3.919, 5.532, -5.895], [5.881, 6.941, -5.887], [5.881, 1.378, -5.881], [1.96, 6.948, -5.894], [1.96, 1.375, -5.874], [1.96, 2.772, -3.921], [1.96, 8.317, -3.921], [5.881, 2.772, -3.921], [5.881, 8.317, -3.921], [0.0, 9.703, -3.921], [0.0, 4.158, -3.921], [3.921, 9.703, -3.921], [3.921, 4.158, -3.921], [3.921, 5.545, -1.96], [3.921, 0.0, -1.96], [0.0, 5.545, -1.96], [0.0, 0.0, -1.96], [1.96, 1.386, -1.96], [1.96, 6.931, -1.96], [5.881, 1.386, -1.96], [5.881, 6.931, -1.96], [5.881, 8.317, 0.0], [5.881, 2.772, 0.0], [1.96, 8.317, 0.0], [1.96, 2.772, 0.0], [3.921, 4.158, 0.0], [3.921, 9.703, 0.0], [0.0, 4.158, 0.0], [0.0, 9.703, 0.0], [0.0, 0.0, 1.96], [0.0, 5.545, 1.96], [3.921, 0.0, 1.96], [3.921, 5.545, 1.96], [5.881, 6.931, 1.96], [5.881, 1.386, 1.96], [1.96, 6.931, 1.96], [1.96, 1.386, 1.96], [1.96, 2.772, 3.921], [1.96, 8.317, 3.921], [5.881, 2.772, 3.921], [5.881, 8.317, 3.921], [0.0, 9.703, 3.921], [0.0, 4.158, 3.921], [3.921, 9.703, 3.921], [3.921, 4.158, 3.921], [3.92, 5.537, 5.891], [3.92, 0.012, 5.877], [-0.001, 5.536, 5.891], [-0.001, 0.012, 5.877], [1.96, 1.376, 5.88], [1.96, 6.95, 5.894], [5.88, 1.376, 5.88], [5.88, 6.95, 5.894], [3.92, 4.047, 7.796], [-0.001, 4.047, 7.796], [5.88, 8.427, 7.801], [1.96, 8.427, 7.801], [-0.001, 9.814, 7.9], [3.92, 9.814, 7.9], [5.88, 2.672, 7.9], [1.959, 2.672, 7.9], [3.92, 5.588, 9.58], [-0.001, 5.588, 9.58], [1.959, 6.927, 9.618], [5.88, 6.927, 9.618], [-0.001, 11.092, 9.992], [3.919, 11.092, 9.992], [5.88, 1.462, 10.041], [1.959, 1.462, 10.041], [3.919, 4.857, 11.83], [-0.001, 4.857, 11.83], [1.96, 7.921, 11.768], [5.88, 7.921, 11.768], [3.921, 9.497, 11.904], [-0.0, 9.497, 11.904], [1.959, 3.238, 11.833], [5.88, 3.238, 11.833], [1.958, 1.396, 13.444], [5.878, 1.396, 13.443], [3.918, 7.072, 13.808], [-0.002, 7.071, 13.808], [3.919, 3.246, 14.034], [-0.002, 3.245, 14.035], [-0.002, 10.87, 14.248], [3.918, 10.868, 14.248], [1.958, 5.172, 14.288], [5.879, 5.172, 14.288], [1.957, 8.998, 14.366], [5.879, 8.998, 14.366], [1.957, 3.264, 16.297], [5.879, 3.264, 16.297], [3.918, 1.53, 16.391], [-0.003, 1.528, 16.392], [1.957, 7.041, 16.316], [5.878, 7.041, 16.316], [-0.003, 5.183, 16.314], [3.918, 5.182, 16.315], [1.958, 10.832, 16.417], [5.878, 10.832, 16.417], [3.918, 8.9, 16.385], [-0.003, 8.903, 16.387], [5.877, 1.534, 18.649], [5.88, 8.875, 18.646], [5.878, 5.231, 18.614], [1.959, 1.534, 18.649], [1.956, 8.875, 18.646], [1.958, 5.231, 18.614], [-0.003, 10.752, 18.685], [-0.003, 7.05, 18.582], [-0.003, 3.382, 18.566], [3.918, 10.748, 18.677], [3.918, 7.052, 18.589], [3.918, 3.382, 18.562], [7.838, 1.516, 20.902], [7.838, 8.891, 20.914], [7.838, 5.218, 20.886], [3.918, 1.516, 20.901], [3.918, 8.892, 20.911], [3.918, 5.217, 20.887], [5.877, 10.736, 20.934], [5.878, 7.052, 20.924], [5.88, 3.384, 20.908], [1.958, 10.736, 20.934], [1.958, 7.052, 20.924], [1.955, 3.384, 20.908], [3.918, 3.378, 23.171], [3.918, 10.729, 23.198], [3.918, 7.077, 23.218], [-0.003, 3.385, 23.173], [-0.003, 10.722, 23.195], [-0.003, 7.07, 23.227], [5.882, 1.512, 23.126], [5.879, 8.896, 23.234], [5.876, 5.228, 23.188], [1.954, 1.512, 23.126], [1.956, 8.896, 23.233], [1.96, 5.228, 23.188]]}}, {"contact_face": "(001)", "contact_strains_percent": [1.6, -4.2], "area_angstrom2": 87.0, "formula": "Ga61Ge52Hf24Si53", "electron_barrier_eV": 0.65, "hole_barrier_eV": 0.38, "interface_energy_J_per_m2": 0.87, "k_mesh": [6, 2, 1], "largest_force_eV_per_angstrom": 0.027, "relaxation_settled": true, "thickest_mixed_layer_angstrom": 0.0, "contact_atoms": 85, "contact_atoms_over_3.6_angstrom_from_the_semiconductors": 60, "structure_from_the_learned_potential": {"lattice_angstrom": [[0.0, 5.545, 0.0], [-15.682, 0.0, 0.0], [5.176, -0.009, 41.701]], "species": ["Ga", "Ga", "Ga", "Ga", "Ga", "Ga", "Ga", "Ga", "Ga", "Ga", "Ga", "Ga", "Ga", "Ga", "Ga", "Hf", "Hf", "Hf", "Hf", "Ga", "Hf", "Hf", "Ga", "Ga", "Si", "Si", "Si", "Si", "Si", "Ge", "Ge", "Ge", "Ge", "Ge", "Ge", "Ge", "Si", "Si", "Si", "Si", "Ge", "Si", "Si", "Si", "Ge", "Ge", "Ge", "Ge", "Si", "Si", "Si", "Si", "Si", "Ge", "Ge", "Ge", "Ge", "Si", "Si", "Si", "Si", "Ge", "Ge", "Ge", "Ge", "Si", "Si", "Si", "Si", "Ge", "Ge", "Ge", "Ge", "Si", "Si", "Si", "Si", "Ge", "Ge", "Ge", "Ge", "Si", "Si", "Si", "Si", "Ge", "Ge", "Ge", "Ge", "Si", "Si", "Si", "Si", "Ge", "Ge", "Ge", "Ge", "Si", "Si", "Si", "Si", "Ge", "Ge", "Ge", "Ge", "Ge", "Si", "Ge", "Ge", "Ge", "Si", "Si", "Si", "Ge", "Si", "Si", "Si", "Ge", "Ge", "Si", "Ge", "Ge", "Ge", "Ge", "Ge", "Si", "Ga", "Si", "Si", "Si", "Ga", "Ga", "Ga", "Hf", "Hf", "Hf", "Hf", "Hf", "Hf", "Ga", "Ga", "Ga", "Ga", "Ga", "Ga", "Ga", "Ga", "Ga", "Ga", "Ga", "Ga", "Ga", "Ga", "Ga", "Hf", "Hf", "Hf", "Hf", "Hf", "Hf", "Ga", "Ga", "Ga", "Ga", "Ga", "Ga", "Ga", "Ga", "Ga", "Ga", "Ga", "Ga", "Ga", "Ga", "Ga", "Ga", "Ga", "Ga", "Hf", "Hf", "Hf", "Hf", "Hf", "Hf", "Ga", "Ga", "Ga", "Ga", "Ga", "Ga"], "cartesian_positions_angstrom": [[-7.165, 4.908, -16.362], [-4.581, 4.912, -16.358], [-4.589, 2.033, -16.355], [-7.16, 2.032, -16.355], [-15.048, 2.013, -16.341], [-12.38, 2.015, -16.34], [-1.918, 4.907, -16.336], [-9.826, 4.91, -16.336], [-1.928, 2.01, -16.331], [-9.818, 2.011, -16.335], [-12.389, 4.922, -16.32], [-15.039, 4.92, -16.317], [-13.714, 3.441, -14.568], [-8.504, 3.477, -14.554], [-3.242, 3.478, -14.557], [-8.47, 0.719, -14.022], [-3.277, 0.72, -14.021], [-13.714, 0.683, -14.004], [-5.872, 3.528, -14.013], [-5.874, 0.709, -13.953], [-0.623, 3.395, -13.954], [-11.124, 3.397, -13.955], [-0.66, 0.636, -13.792], [-11.086, 0.638, -13.792], [-4.565, 2.191, -12.069], [-7.189, 2.189, -12.07], [-13.71, 2.497, -11.984], [-2.175, 2.352, -11.959], [-9.578, 2.353, -11.962], [-8.092, 4.451, -11.955], [-3.643, 4.451, -11.956], [-12.434, 4.657, -11.888], [-15.002, 4.65, -11.887], [-5.869, 1.366, -9.917], [-1.938, 1.328, -9.803], [-9.811, 1.33, -9.805], [-3.901, 5.473, -9.799], [-7.846, 5.477, -9.8], [-11.85, 0.074, -9.772], [-15.582, 0.072, -9.773], [-13.716, 1.56, -9.73], [-5.876, 2.734, -7.91], [-1.935, 2.764, -7.876], [-9.818, 2.765, -7.877], [-11.752, 4.192, -7.837], [0.002, 4.192, -7.838], [-3.918, 4.111, -7.844], [-7.832, 4.113, -7.845], [-13.717, 2.854, -7.775], [-11.748, 0.018, -5.873], [-7.839, -0.015, -5.894], [-3.918, -0.015, -5.894], [-0.009, 0.017, -5.873], [-13.719, 1.391, -5.874], [-9.79, 1.396, -5.892], [-5.877, 1.372, -5.909], [-1.963, 1.396, -5.891], [-9.802, 2.772, -3.921], [-5.881, 2.772, -3.921], [-1.96, 2.772, -3.921], [-13.722, 2.772, -3.921], [-11.762, 4.158, -3.921], [-7.841, 4.158, -3.921], [-3.921, 4.158, -3.921], [0.0, 4.158, -3.921], [-7.841, 0.0, -1.96], [-3.921, 0.0, -1.96], [0.0, 0.0, -1.96], [-11.762, 0.0, -1.96], [-9.802, 1.386, -1.96], [-5.881, 1.386, -1.96], [-1.96, 1.386, -1.96], [-13.722, 1.386, -1.96], [-5.881, 2.772, 0.0], [-1.96, 2.772, 0.0], [-13.722, 2.772, 0.0], [-9.802, 2.772, 0.0], [-7.841, 4.158, 0.0], [-3.921, 4.158, 0.0], [0.0, 4.158, 0.0], [-11.762, 4.158, 0.0], [-3.921, 0.0, 1.96], [0.0, 0.0, 1.96], [-11.762, 0.0, 1.96], [-7.841, 0.0, 1.96], [-5.881, 1.386, 1.96], [-1.96, 1.386, 1.96], [-13.722, 1.386, 1.96], [-9.802, 1.386, 1.96], [-1.96, 2.772, 3.921], [-13.722, 2.772, 3.921], [-9.802, 2.772, 3.921], [-5.881, 2.772, 3.921], [-3.921, 4.158, 3.921], [0.0, 4.158, 3.921], [-11.762, 4.158, 3.921], [-7.841, 4.158, 3.921], [-0.007, -0.019, 5.899], [-11.764, -0.011, 5.889], [-7.855, 0.014, 5.872], [-3.915, 0.019, 5.873], [-1.956, 1.398, 5.896], [-13.728, 1.371, 5.899], [-9.807, 1.394, 5.89], [-5.885, 1.391, 5.876], [-11.763, 4.102, 7.829], [-5.891, 2.852, 7.78], [-15.687, 4.12, 7.863], [-7.851, 4.192, 7.84], [-3.928, 4.19, 7.836], [-9.783, 2.758, 7.874], [-1.99, 2.768, 7.882], [-13.728, 2.739, 7.886], [-5.894, 1.556, 9.736], [-4.036, 5.605, 9.778], [-11.743, 5.45, 9.786], [-7.762, 0.07, 9.778], [-9.798, 1.323, 9.803], [-2.003, 1.331, 9.808], [-0.025, 5.491, 9.828], [-13.687, 1.337, 9.858], [-7.208, 4.646, 11.895], [-4.639, 4.651, 11.895], [-11.509, 4.451, 11.961], [-0.319, 4.46, 11.98], [-10.065, 2.329, 11.967], [-15.071, 2.127, 11.979], [-1.825, 2.343, 11.977], [-5.907, 2.492, 11.995], [-12.457, 2.202, 12.071], [-8.555, 0.631, 13.797], [-3.306, 0.633, 13.774], [-13.781, 0.727, 13.883], [-8.517, 3.39, 13.963], [-3.331, 3.392, 13.967], [-5.928, 0.685, 14.016], [-11.173, 0.709, 14.034], [-13.745, 3.546, 14.045], [-0.699, 0.689, 14.058], [-0.702, 3.455, 14.564], [-11.13, 3.47, 14.576], [-5.925, 3.444, 14.58], [-7.253, 4.91, 16.326], [-4.599, 4.914, 16.328], [-2.031, 2.002, 16.342], [-9.822, 2.0, 16.346], [-2.036, 4.896, 16.342], [-9.812, 4.903, 16.351], [-4.596, 2.001, 16.347], [-7.259, 2.009, 16.351], [-12.485, 2.021, 16.36], [-15.049, 2.02, 16.365], [-15.052, 4.904, 16.363], [-12.474, 4.902, 16.372], [-8.536, 0.683, 18.595], [-5.925, 3.462, 18.563], [-13.765, 0.687, 18.599], [-11.148, 3.454, 18.579], [-3.314, 0.681, 18.592], [-0.699, 3.455, 18.577], [-5.925, 0.689, 18.76], [-3.313, 3.455, 18.552], [-11.15, 0.683, 18.75], [-8.536, 3.457, 18.564], [-0.699, 0.684, 18.725], [-13.764, 3.459, 18.596], [-7.232, 2.106, 20.854], [-4.619, 4.81, 20.852], [-12.457, 2.1, 20.859], [-9.844, 4.812, 20.856], [-2.008, 2.1, 20.846], [-15.073, 4.82, 20.853], [-7.232, 4.812, 20.858], [-4.62, 2.108, 20.854], [-12.457, 4.816, 20.863], [-9.844, 2.107, 20.859], [-2.007, 4.818, 20.85], [-15.074, 2.098, 20.855], [-11.151, 0.682, 23.119], [-8.538, 3.462, 23.147], [-0.698, 0.686, 23.115], [-13.763, 3.456, 23.136], [-5.926, 0.683, 23.116], [-3.314, 3.456, 23.133], [-8.539, 0.689, 22.961], [-5.927, 3.457, 23.157], [-13.765, 0.684, 22.981], [-11.15, 3.456, 23.155], [-3.313, 0.685, 22.968], [-0.698, 3.459, 23.108]]}, "structure_relaxed_in_r2scan": {"lattice_angstrom": [[0.0, 5.545, 0.0], [-15.682, 0.0, 0.0], [5.165, 0.001, 41.561]], "species": ["Ga", "Ga", "Ga", "Ga", "Ga", "Ga", "Ga", "Ga", "Ga", "Ga", "Ga", "Ga", "Ga", "Ga", "Ga", "Hf", "Hf", "Hf", "Hf", "Ga", "Hf", "Hf", "Ga", "Ga", "Si", "Si", "Si", "Si", "Si", "Ge", "Ge", "Ge", "Ge", "Ge", "Ge", "Ge", "Si", "Si", "Si", "Si", "Ge", "Si", "Si", "Si", "Ge", "Ge", "Ge", "Ge", "Si", "Si", "Si", "Si", "Si", "Ge", "Ge", "Ge", "Ge", "Si", "Si", "Si", "Si", "Ge", "Ge", "Ge", "Ge", "Si", "Si", "Si", "Si", "Ge", "Ge", "Ge", "Ge", "Si", "Si", "Si", "Si", "Ge", "Ge", "Ge", "Ge", "Si", "Si", "Si", "Si", "Ge", "Ge", "Ge", "Ge", "Si", "Si", "Si", "Si", "Ge", "Ge", "Ge", "Ge", "Si", "Si", "Si", "Si", "Ge", "Ge", "Ge", "Ge", "Ge", "Si", "Ge", "Ge", "Ge", "Si", "Si", "Si", "Ge", "Si", "Si", "Si", "Ge", "Ge", "Si", "Ge", "Ge", "Ge", "Ge", "Ge", "Si", "Ga", "Si", "Si", "Si", "Ga", "Ga", "Ga", "Hf", "Hf", "Hf", "Hf", "Hf", "Hf", "Ga", "Ga", "Ga", "Ga", "Ga", "Ga", "Ga", "Ga", "Ga", "Ga", "Ga", "Ga", "Ga", "Ga", "Ga", "Hf", "Hf", "Hf", "Hf", "Hf", "Hf", "Ga", "Ga", "Ga", "Ga", "Ga", "Ga", "Ga", "Ga", "Ga", "Ga", "Ga", "Ga", "Ga", "Ga", "Ga", "Ga", "Ga", "Ga", "Hf", "Hf", "Hf", "Hf", "Hf", "Hf", "Ga", "Ga", "Ga", "Ga", "Ga", "Ga"], "cartesian_positions_angstrom": [[-7.164, 4.877, -16.325], [-4.596, 4.874, -16.322], [-4.607, 2.009, -16.3], [-7.154, 2.005, -16.303], [-15.064, 2.009, -16.314], [-12.372, 2.01, -16.313], [-1.924, 4.872, -16.281], [-9.836, 4.868, -16.285], [-1.916, 1.98, -16.256], [-9.838, 1.98, -16.263], [-12.36, 4.931, -16.265], [-15.078, 4.932, -16.264], [-13.719, 3.45, -14.646], [-8.516, 3.459, -14.557], [-3.238, 3.46, -14.549], [-8.49, 0.711, -13.988], [-3.269, 0.71, -13.987], [-13.721, 0.69, -13.969], [-5.878, 3.52, -14.014], [-5.88, 0.691, -13.89], [-0.608, 3.372, -13.949], [-11.148, 3.374, -13.952], [-0.677, 0.634, -13.468], [-11.079, 0.639, -13.466], [-4.541, 2.206, -12.091], [-7.216, 2.208, -12.091], [-13.722, 2.448, -11.961], [-2.129, 2.401, -11.935], [-9.629, 2.396, -11.936], [-8.045, 4.506, -11.933], [-3.721, 4.507, -11.933], [-12.423, 4.599, -11.847], [-15.009, 4.603, -11.847], [-5.883, 1.413, -9.932], [-1.946, 1.342, -9.788], [-9.815, 1.342, -9.786], [-3.919, 5.493, -9.757], [-7.845, 5.491, -9.756], [-11.844, 0.05, -9.741], [-15.597, 0.051, -9.741], [-13.72, 1.527, -9.7], [-5.881, 2.756, -7.896], [-1.941, 2.765, -7.856], [-9.82, 2.765, -7.855], [-11.756, 4.179, -7.816], [-0.004, 4.178, -7.817], [-3.922, 4.12, -7.821], [-7.839, 4.12, -7.82], [-13.721, 2.844, -7.756], [-11.751, 0.016, -5.867], [-7.841, -0.008, -5.881], [-3.92, -0.008, -5.882], [-0.011, 0.016, -5.867], [-13.722, 1.383, -5.864], [-9.795, 1.393, -5.882], [-5.881, 1.376, -5.912], [-1.967, 1.393, -5.883], [-9.802, 2.772, -3.921], [-5.881, 2.772, -3.921], [-1.96, 2.772, -3.921], [-13.722, 2.772, -3.921], [-11.762, 4.158, -3.921], [-7.841, 4.158, -3.921], [-3.921, 4.158, -3.921], [0.0, 4.158, -3.921], [-7.841, 0.0, -1.96], [-3.921, 0.0, -1.96], [0.0, 0.0, -1.96], [-11.762, 0.0, -1.96], [-9.802, 1.386, -1.96], [-5.881, 1.386, -1.96], [-1.96, 1.386, -1.96], [-13.722, 1.386, -1.96], [-5.881, 2.772, 0.0], [-1.96, 2.772, 0.0], [-13.722, 2.772, 0.0], [-9.802, 2.772, 0.0], [-7.841, 4.158, 0.0], [-3.921, 4.158, 0.0], [0.0, 4.158, 0.0], [-11.762, 4.158, 0.0], [-3.921, 0.0, 1.96], [0.0, 0.0, 1.96], [-11.762, 0.0, 1.96], [-7.841, 0.0, 1.96], [-5.881, 1.386, 1.96], [-1.96, 1.386, 1.96], [-13.722, 1.386, 1.96], [-9.802, 1.386, 1.96], [-1.96, 2.772, 3.921], [-13.722, 2.772, 3.921], [-9.802, 2.772, 3.921], [-5.881, 2.772, 3.921], [-3.921, 4.158, 3.921], [0.0, 4.158, 3.921], [-11.762, 4.158, 3.921], [-7.841, 4.158, 3.921], [-0.001, -0.01, 5.891], [-11.759, -0.003, 5.878], [-7.848, 0.009, 5.869], [-3.907, 0.021, 5.87], [-1.949, 1.402, 5.892], [-13.726, 1.376, 5.904], [-9.8, 1.387, 5.877], [-5.881, 1.382, 5.864], [-11.75, 4.104, 7.797], [-5.883, 2.838, 7.759], [-15.673, 4.145, 7.857], [-7.847, 4.173, 7.82], [-3.923, 4.178, 7.816], [-9.777, 2.752, 7.85], [-1.978, 2.781, 7.868], [-13.717, 2.764, 7.879], [-5.889, 1.519, 9.705], [-4.016, 5.584, 9.748], [-11.739, 5.454, 9.738], [-7.766, 0.045, 9.747], [-9.794, 1.329, 9.784], [-2.0, 1.352, 9.796], [0.001, 5.536, 9.808], [-13.638, 1.394, 9.879], [-7.215, 4.593, 11.861], [-4.626, 4.593, 11.859], [-11.579, 4.496, 11.939], [-0.255, 4.54, 11.972], [-10.039, 2.371, 11.936], [-15.12, 2.17, 12.048], [-1.862, 2.416, 11.946], [-5.919, 2.438, 11.969], [-12.462, 2.21, 12.075], [-8.586, 0.633, 13.477], [-3.313, 0.632, 13.481], [-13.797, 0.696, 13.82], [-8.521, 3.37, 13.962], [-3.36, 3.368, 13.973], [-5.947, 0.686, 13.985], [-11.179, 0.704, 14.005], [-13.761, 3.535, 14.054], [-0.735, 0.692, 14.045], [-0.728, 3.455, 14.578], [-11.14, 3.457, 14.589], [-5.941, 3.449, 14.642], [-7.301, 4.923, 16.284], [-4.59, 4.924, 16.294], [-2.066, 1.987, 16.295], [-9.823, 1.973, 16.287], [-2.056, 4.872, 16.317], [-9.826, 4.866, 16.317], [-4.601, 2.008, 16.334], [-7.29, 2.014, 16.33], [-12.508, 1.994, 16.325], [-15.05, 2.011, 16.332], [-15.056, 4.88, 16.34], [-12.5, 4.874, 16.351], [-8.556, 0.669, 18.539], [-5.945, 3.469, 18.523], [-13.778, 0.682, 18.555], [-11.164, 3.432, 18.532], [-3.326, 0.665, 18.544], [-0.717, 3.434, 18.534], [-5.943, 0.688, 18.574], [-3.334, 3.438, 18.533], [-11.163, 0.666, 18.624], [-8.551, 3.441, 18.558], [-0.713, 0.669, 18.574], [-13.779, 3.451, 18.608], [-7.248, 2.066, 20.79], [-4.643, 4.822, 20.785], [-12.469, 2.07, 20.801], [-9.853, 4.819, 20.797], [-2.024, 2.063, 20.782], [-15.089, 4.833, 20.789], [-7.247, 4.82, 20.791], [-4.641, 2.066, 20.779], [-12.469, 4.825, 20.804], [-9.855, 2.068, 20.802], [-2.026, 4.825, 20.776], [-15.09, 2.06, 20.79], [-11.172, 0.663, 23.049], [-8.553, 3.475, 23.067], [-0.716, 0.687, 23.04], [-13.778, 3.435, 23.064], [-5.938, 0.668, 23.048], [-3.332, 3.44, 23.059], [-8.553, 0.693, 22.989], [-5.945, 3.442, 23.01], [-13.783, 0.671, 22.982], [-11.163, 3.436, 23.041], [-3.33, 0.672, 22.952], [-0.715, 3.455, 22.949]]}}, {"contact_face": "(112)", "contact_strains_percent": [3.9, -3.0], "area_angstrom2": 87.0, "formula": "Ga54Ge56Hf19Si57", "electron_barrier_eV": 0.67, "hole_barrier_eV": 0.36, "interface_energy_J_per_m2": 1.06, "rough_electron_barriers_at_the_semiconductors_upper_and_lower_faces_from_the_field_in_its_middle_eV": [0.73, 0.62], "k_mesh": [4, 2, 1], "largest_force_eV_per_angstrom": 0.092, "relaxation_settled": true, "thickest_mixed_layer_angstrom": 2.4, "contact_atoms": 73, "contact_atoms_over_3.6_angstrom_from_the_semiconductors": 44, "structure_from_the_learned_potential": {"lattice_angstrom": [[-7.841, 0.0, 0.0], [-3.921, -11.089, 0.0], [-2.801, 2.286, 42.203]], "species": ["Ga", "Ga", "Ga", "Ga", "Ga", "Ga", "Ga", "Ga", "Ga", "Hf", "Hf", "Hf", "Ga", "Ga", "Ga", "Ga", "Ga", "Hf", "Hf", "Hf", "Ga", "Si", "Ga", "Si", "Ge", "Hf", "Si", "Ge", "Ga", "Ga", "Ge", "Ge", "Si", "Si", "Si", "Si", "Ge", "Ge", "Si", "Ge", "Si", "Ge", "Si", "Ge", "Ge", "Ge", "Si", "Ge", "Si", "Si", "Si", "Si", "Si", "Ge", "Si", "Ge", "Ge", "Ge", "Si", "Si", "Si", "Si", "Ge", "Ge", "Ge", "Ge", "Si", "Si", "Si", "Si", "Ge", "Ge", "Ge", "Ge", "Si", "Si", "Si", "Si", "Ge", "Ge", "Ge", "Ge", "Si", "Si", "Si", "Si", "Ge", "Ge", "Ge", "Ge", "Si", "Si", "Si", "Si", "Ge", "Ge", "Ge", "Ge", "Si", "Si", "Si", "Si", "Ge", "Ge", "Ge", "Ge", "Si", "Si", "Si", "Si", "Ge", "Ge", "Ge", "Ge", "Ge", "Ge", "Ge", "Si", "Ge", "Si", "Si", "Si", "Si", "Si", "Ge", "Si", "Ge", "Ge", "Si", "Ge", "Ge", "Ge", "Ge", "Si", "Si", "Si", "Si", "Ge", "Ga", "Ga", "Ga", "Ga", "Ga", "Hf", "Hf", "Hf", "Ga", "Ga", "Ga", "Ga", "Hf", "Hf", "Ga", "Hf", "Ga", "Ga", "Ga", "Ga", "Ga", "Ga", "Ga", "Ga", "Ga", "Ga", "Ga", "Hf", "Hf", "Hf", "Ga", "Ga", "Ga", "Ga", "Ga", "Ga", "Ga", "Ga", "Ga", "Hf", "Hf", "Hf", "Ga", "Ga", "Ga", "Ga", "Ga", "Ga"], "cartesian_positions_angstrom": [[-3.078, -4.247, -18.941], [-5.052, -6.059, -18.871], [-4.255, -8.706, -18.878], [-4.273, -1.299, -18.903], [-7.081, -0.56, -18.824], [-7.1, -7.861, -18.763], [-9.137, -9.714, -18.688], [-8.12, -5.07, -18.706], [-1.181, -2.344, -18.728], [-6.138, -10.642, -18.771], [-6.095, -3.284, -18.716], [-10.04, -6.96, -18.612], [-3.98, -3.391, -16.8], [-4.129, -10.558, -16.729], [-6.128, -5.327, -16.681], [-2.383, -1.315, -16.586], [-7.49, -9.407, -16.464], [-5.147, -7.881, -16.434], [-5.216, -0.566, -16.434], [-9.103, -4.111, -16.315], [-8.113, -6.881, -16.159], [-3.125, -6.178, -16.132], [-10.2, -8.77, -16.065], [-6.263, -2.952, -15.806], [-8.111, -1.511, -15.231], [-3.895, -2.595, -14.22], [-7.752, -10.953, -14.041], [-5.765, -9.463, -14.004], [-7.949, -5.706, -13.899], [-3.781, -5.626, -13.793], [-9.804, -9.694, -13.755], [-5.936, -4.282, -13.695], [-1.859, -4.086, -13.65], [-3.967, -11.013, -13.508], [-5.898, -8.344, -11.855], [-5.857, -2.719, -11.812], [-3.882, -1.243, -11.831], [-7.864, -6.988, -11.816], [-1.921, -2.725, -11.764], [-3.932, -6.995, -11.785], [-9.812, -8.347, -11.759], [-7.818, -1.338, -11.627], [-7.838, -5.535, -9.89], [-5.852, -4.157, -9.857], [-1.973, -4.162, -9.829], [-5.864, -9.681, -9.846], [-3.914, -5.572, -9.85], [-9.798, -9.702, -9.788], [-3.904, 0.032, -9.803], [-7.835, 0.016, -9.696], [-5.877, -2.789, -7.866], [-1.96, -2.794, -7.847], [-5.886, -8.302, -7.87], [-7.829, -6.892, -7.883], [-9.782, -8.293, -7.845], [-3.916, -6.926, -7.86], [-3.914, -1.402, -7.863], [-7.84, -1.406, -7.788], [-7.836, -5.543, -5.891], [-3.921, -5.552, -5.888], [-3.918, -0.002, -5.895], [0.001, 0.011, -5.863], [-9.792, -9.696, -5.888], [-5.883, -9.693, -5.898], [-5.873, -4.16, -5.887], [-1.961, -4.168, -5.878], [-5.881, -2.772, -3.921], [-1.96, -2.772, -3.921], [-5.881, -8.317, -3.921], [-9.802, -8.317, -3.921], [-7.841, -6.931, -3.921], [-3.921, -6.931, -3.921], [-3.921, -1.386, -3.921], [-7.841, -1.386, -3.921], [-3.921, 0.0, -1.96], [0.0, 0.0, -1.96], [-3.921, -5.545, -1.96], [-7.841, -5.545, -1.96], [-5.881, -4.158, -1.96], [-1.96, -4.158, -1.96], [-5.881, -9.703, -1.96], [-9.802, -9.703, -1.96], [-5.881, -8.317, 0.0], [-9.802, -8.317, 0.0], [-1.96, -2.772, 0.0], [-5.881, -2.772, 0.0], [-3.921, -1.386, 0.0], [-7.841, -1.386, 0.0], [-3.921, -6.931, 0.0], [-7.841, -6.931, 0.0], [-3.921, -5.545, 1.96], [-7.841, -5.545, 1.96], [0.0, 0.0, 1.96], [-3.921, 0.0, 1.96], [-5.881, -9.703, 1.96], [-9.802, -9.703, 1.96], [-1.96, -4.158, 1.96], [-5.881, -4.158, 1.96], [-1.96, -2.772, 3.921], [-5.881, -2.772, 3.921], [-9.802, -8.317, 3.921], [-5.881, -8.317, 3.921], [-3.921, -6.931, 3.921], [-7.841, -6.931, 3.921], [-7.841, -1.386, 3.921], [-3.921, -1.386, 3.921], [-0.009, -0.003, 5.881], [-3.922, -0.006, 5.886], [-7.844, -5.539, 5.883], [-3.926, -5.541, 5.885], [-1.968, -4.155, 5.9], [-5.883, -4.161, 5.88], [-9.803, -9.707, 5.882], [-5.882, -9.692, 5.902], [-7.855, -1.42, 7.821], [-3.952, -1.398, 7.848], [-7.833, -6.925, 7.846], [-9.807, -8.288, 7.823], [-3.907, -6.9, 7.867], [-5.902, -2.807, 7.862], [-5.86, -8.31, 7.887], [-1.985, -2.793, 7.894], [-7.894, -11.018, 9.746], [-7.809, -0.027, 9.754], [-9.858, -9.65, 9.775], [-7.864, -5.558, 9.833], [-5.878, -9.767, 9.812], [-5.861, -4.203, 9.837], [-3.915, -5.563, 9.884], [-1.946, -4.134, 9.924], [-8.049, -7.113, 11.643], [-3.866, -1.268, 11.677], [-7.495, -1.338, 11.728], [-1.834, -2.503, 11.742], [-10.135, -8.41, 11.846], [-6.059, -8.469, 11.824], [-5.6, -2.949, 11.867], [-4.266, -6.846, 11.907], [-10.456, -10.461, 13.696], [-7.019, -6.188, 13.722], [-2.506, -3.282, 13.95], [-3.719, -0.209, 13.99], [-5.685, -9.602, 14.002], [-4.697, -4.862, 14.088], [-8.544, -8.471, 14.124], [-0.748, -1.199, 14.226], [-3.504, -7.554, 14.315], [-9.589, -5.752, 14.311], [-5.68, -2.085, 14.313], [-7.612, -3.796, 14.368], [-3.741, -9.499, 16.316], [-3.699, -2.109, 16.359], [-6.638, -8.572, 16.317], [-7.643, -5.803, 16.491], [-8.651, -10.469, 16.346], [-4.779, -6.704, 16.419], [-5.63, -4.001, 16.508], [-1.792, -0.232, 16.492], [-6.732, -1.144, 16.528], [-9.444, -7.823, 16.624], [-8.725, -3.01, 16.554], [-2.789, -4.893, 16.562], [-7.722, -7.585, 18.794], [-3.821, -3.88, 18.772], [-7.778, -0.15, 18.759], [-6.779, -2.958, 18.804], [-6.793, -10.349, 18.775], [-2.872, -6.66, 18.81], [-4.849, -8.478, 18.69], [-8.73, -4.827, 18.82], [-4.812, -1.123, 18.729], [-5.777, -5.742, 18.799], [-1.895, -2.013, 18.812], [-9.725, -9.443, 18.821], [-6.831, -4.753, 21.055], [-2.946, -1.054, 21.102], [-10.786, -8.425, 21.08], [-5.863, -0.127, 21.072], [-5.863, -7.526, 21.1], [-1.98, -3.808, 21.132], [-3.913, -5.678, 21.192], [-7.868, -1.937, 21.111], [-7.793, -9.406, 21.156], [-4.859, -2.933, 21.058], [-4.913, -10.3, 21.076], [-8.832, -6.62, 21.107]]}, "structure_relaxed_in_r2scan": {"lattice_angstrom": [[-7.841, 0.0, 0.0], [-3.921, -11.089, 0.0], [-2.792, 2.221, 42.229]], "species": ["Ga", "Ga", "Ga", "Ga", "Ga", "Ga", "Ga", "Ga", "Ga", "Hf", "Hf", "Hf", "Ga", "Ga", "Ga", "Ga", "Ga", "Hf", "Hf", "Hf", "Ga", "Si", "Ga", "Si", "Ge", "Hf", "Si", "Ge", "Ga", "Ga", "Ge", "Ge", "Si", "Si", "Si", "Si", "Ge", "Ge", "Si", "Ge", "Si", "Ge", "Si", "Ge", "Ge", "Ge", "Si", "Ge", "Si", "Si", "Si", "Si", "Si", "Ge", "Si", "Ge", "Ge", "Ge", "Si", "Si", "Si", "Si", "Ge", "Ge", "Ge", "Ge", "Si", "Si", "Si", "Si", "Ge", "Ge", "Ge", "Ge", "Si", "Si", "Si", "Si", "Ge", "Ge", "Ge", "Ge", "Si", "Si", "Si", "Si", "Ge", "Ge", "Ge", "Ge", "Si", "Si", "Si", "Si", "Ge", "Ge", "Ge", "Ge", "Si", "Si", "Si", "Si", "Ge", "Ge", "Ge", "Ge", "Si", "Si", "Si", "Si", "Ge", "Ge", "Ge", "Ge", "Ge", "Ge", "Ge", "Si", "Ge", "Si", "Si", "Si", "Si", "Si", "Ge", "Si", "Ge", "Ge", "Si", "Ge", "Ge", "Ge", "Ge", "Si", "Si", "Si", "Si", "Ge", "Ga", "Ga", "Ga", "Ga", "Ga", "Hf", "Hf", "Hf", "Ga", "Ga", "Ga", "Ga", "Hf", "Hf", "Ga", "Hf", "Ga", "Ga", "Ga", "Ga", "Ga", "Ga", "Ga", "Ga", "Ga", "Ga", "Ga", "Hf", "Hf", "Hf", "Ga", "Ga", "Ga", "Ga", "Ga", "Ga", "Ga", "Ga", "Ga", "Hf", "Hf", "Hf", "Ga", "Ga", "Ga", "Ga", "Ga", "Ga"], "cartesian_positions_angstrom": [[-3.099, -4.236, -18.973], [-5.063, -6.051, -18.917], [-4.243, -8.73, -18.873], [-4.188, -1.403, -18.869], [-7.07, -0.57, -18.873], [-7.122, -7.871, -18.814], [-9.11, -9.739, -18.746], [-8.062, -5.157, -18.682], [-1.166, -2.355, -18.736], [-6.167, -10.63, -18.748], [-6.108, -3.28, -18.668], [-10.068, -6.954, -18.551], [-3.934, -3.384, -16.787], [-4.129, -10.591, -16.775], [-6.056, -5.334, -16.693], [-2.353, -1.311, -16.571], [-7.506, -9.429, -16.446], [-5.175, -7.916, -16.413], [-5.225, -0.594, -16.434], [-9.092, -4.12, -16.32], [-8.112, -6.894, -16.229], [-3.218, -6.121, -16.072], [-10.205, -8.743, -16.117], [-6.247, -2.972, -15.785], [-8.088, -1.544, -15.22], [-3.927, -2.581, -14.166], [-7.786, -10.914, -14.061], [-5.772, -9.456, -13.978], [-7.955, -5.734, -13.91], [-3.731, -5.597, -13.708], [-9.857, -9.676, -13.77], [-5.921, -4.326, -13.7], [-1.843, -4.063, -13.646], [-3.998, -11.033, -13.494], [-5.902, -8.338, -11.832], [-5.868, -2.731, -11.818], [-3.887, -1.224, -11.82], [-7.882, -6.993, -11.807], [-1.917, -2.72, -11.76], [-3.941, -6.984, -11.744], [-9.834, -8.348, -11.749], [-7.817, -1.34, -11.612], [-7.842, -5.527, -9.89], [-5.855, -4.147, -9.852], [-1.977, -4.151, -9.824], [-5.863, -9.683, -9.833], [-3.917, -5.56, -9.822], [-9.799, -9.704, -9.782], [-3.904, 0.039, -9.777], [-7.831, 0.015, -9.687], [-5.881, -2.782, -7.862], [-1.958, -2.787, -7.843], [-5.885, -8.298, -7.864], [-7.829, -6.885, -7.882], [-9.781, -8.288, -7.845], [-3.918, -6.92, -7.847], [-3.917, -1.405, -7.853], [-7.843, -1.399, -7.782], [-7.835, -5.541, -5.888], [-3.921, -5.548, -5.879], [-3.918, -0.0, -5.892], [0.002, 0.012, -5.859], [-9.792, -9.692, -5.89], [-5.884, -9.692, -5.896], [-5.875, -4.157, -5.888], [-1.961, -4.164, -5.879], [-5.881, -2.772, -3.921], [-1.96, -2.772, -3.921], [-5.881, -8.317, -3.921], [-9.802, -8.317, -3.921], [-7.841, -6.931, -3.921], [-3.921, -6.931, -3.921], [-3.921, -1.386, -3.921], [-7.841, -1.386, -3.921], [-3.921, 0.0, -1.96], [0.0, 0.0, -1.96], [-3.921, -5.545, -1.96], [-7.841, -5.545, -1.96], [-5.881, -4.158, -1.96], [-1.96, -4.158, -1.96], [-5.881, -9.703, -1.96], [-9.802, -9.703, -1.96], [-5.881, -8.317, 0.0], [-9.802, -8.317, 0.0], [-1.96, -2.772, 0.0], [-5.881, -2.772, 0.0], [-3.921, -1.386, 0.0], [-7.841, -1.386, 0.0], [-3.921, -6.931, 0.0], [-7.841, -6.931, 0.0], [-3.921, -5.545, 1.96], [-7.841, -5.545, 1.96], [0.0, 0.0, 1.96], [-3.921, 0.0, 1.96], [-5.881, -9.703, 1.96], [-9.802, -9.703, 1.96], [-1.96, -4.158, 1.96], [-5.881, -4.158, 1.96], [-1.96, -2.772, 3.921], [-5.881, -2.772, 3.921], [-9.802, -8.317, 3.921], [-5.881, -8.317, 3.921], [-3.921, -6.931, 3.921], [-7.841, -6.931, 3.921], [-7.841, -1.386, 3.921], [-3.921, -1.386, 3.921], [-0.003, -0.0, 5.875], [-3.917, -0.006, 5.888], [-7.839, -5.537, 5.883], [-3.924, -5.535, 5.881], [-1.967, -4.154, 5.901], [-5.881, -4.159, 5.878], [-9.798, -9.702, 5.881], [-5.879, -9.688, 5.904], [-7.851, -1.424, 7.804], [-3.948, -1.399, 7.851], [-7.822, -6.911, 7.853], [-9.8, -8.266, 7.805], [-3.899, -6.884, 7.864], [-5.896, -2.806, 7.858], [-5.847, -8.297, 7.882], [-1.977, -2.793, 7.895], [-7.896, -10.984, 9.718], [-7.803, -0.023, 9.716], [-9.87, -9.624, 9.745], [-7.838, -5.554, 9.85], [-5.864, -9.759, 9.795], [-5.838, -4.182, 9.847], [-3.894, -5.549, 9.882], [-1.92, -4.129, 9.939], [-8.033, -7.142, 11.64], [-3.832, -1.207, 11.65], [-7.442, -1.296, 11.693], [-1.808, -2.437, 11.69], [-10.129, -8.418, 11.819], [-6.019, -8.492, 11.821], [-5.536, -2.914, 11.879], [-4.252, -6.838, 11.912], [-10.462, -10.458, 13.663], [-7.005, -6.21, 13.742], [-2.488, -3.306, 13.897], [-3.731, -0.23, 14.02], [-5.68, -9.566, 14.051], [-4.705, -4.846, 14.116], [-8.544, -8.471, 14.102], [-0.753, -1.212, 14.184], [-3.514, -7.53, 14.333], [-9.591, -5.745, 14.301], [-5.712, -2.085, 14.358], [-7.624, -3.84, 14.326], [-3.748, -9.499, 16.277], [-3.698, -2.123, 16.323], [-6.657, -8.559, 16.376], [-7.662, -5.805, 16.49], [-8.68, -10.439, 16.398], [-4.808, -6.656, 16.434], [-5.719, -3.93, 16.474], [-1.818, -0.221, 16.455], [-6.731, -1.117, 16.546], [-9.528, -7.748, 16.57], [-8.718, -3.029, 16.534], [-2.781, -4.913, 16.558], [-7.732, -7.615, 18.784], [-3.833, -3.889, 18.755], [-7.784, -0.165, 18.753], [-6.772, -2.978, 18.827], [-6.795, -10.367, 18.767], [-2.878, -6.67, 18.814], [-4.825, -8.521, 18.692], [-8.745, -4.829, 18.822], [-4.796, -1.148, 18.72], [-5.78, -5.765, 18.806], [-1.889, -2.031, 18.808], [-9.706, -9.45, 18.795], [-6.861, -4.797, 21.054], [-2.936, -1.079, 21.102], [-10.779, -8.458, 21.09], [-5.856, -0.164, 21.07], [-5.853, -7.57, 21.109], [-1.98, -3.839, 21.134], [-3.978, -5.647, 21.156], [-7.883, -1.959, 21.122], [-7.794, -9.437, 21.165], [-4.846, -2.953, 21.075], [-4.879, -10.33, 21.095], [-8.846, -6.655, 21.119]]}}], "notes_on_the_results": {"notes": ["in 2 of its 4 cells the two crystals have mixed, so the interface isn't abrupt: the barrier there is that of the mixed layer found, and not of the contact's own crystal and face, and the interface energy includes the heat of that reaction, as far as this thin cell and short search let it go", "the search could add or remove atoms at the chemical potentials given, as if from a reservoir, and the interface energy includes what that gained; had the two crystals been their only source, with pure elements left over, the same cells would give 1.10 J/m², or less if those elements reacted in turn"]}, "run_times": ["structure search with the learned potential PET-MAD, 7 runs (164 to 190 atoms): 598 to 1,005 s each on 16 vCPUs (AMD EPYC, Intel Xeon).", "r²SCAN relaxation in our DFT code, 4 runs (176 to 190 atoms): 189 to 808 s each on 16 vCPUs (AMD EPYC, Intel Xeon).", "r²SCAN single point in our DFT code (176 atoms): 591 s on 60 vCPUs (Intel Xeon).", "r²SCAN single point in our DFT code, 3 runs (186 to 190 atoms): 123 to 169 s each on 60 vCPUs (AMD EPYC, Intel Xeon)."]}